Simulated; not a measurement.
{"formula": "CuCdAlTe3", "space_group": "Cm", "property": "point defect", "of": {"defect": "Al vacancy"}, "method": {"name": "HSE06 supercell at one k-point, with the atoms held where r²SCAN+rVV10 left them after a search in PBEsol, and corrected for its size", "program": "VASP 6.6.1, with our DFT code for the band gap and the permittivities, and pydefect 0.10.1 for the correction", "known_error": "This sort of defect wasn't checked systematically, but donors' levels deeper than 0.1 eV were 0.3 eV from measured ones on average, and anion vacancies' 0.5 eV."}, "notes": ["Charges from +1 to −3 were calculated, in a supercell of 48 atoms whose images lie 10.7 Å apart. There, at one mean-value k-point, away from Γ, VASP relaxed 26 defect structures with PBEsol, and then, with r²SCAN+rVV10, the best at each charge that the defect held. A relaxation stops, often at its first step in the second functional, once it is predicted to gain under 4 meV more in the first or 8 meV in the second, and that gain is counted. One that runs out of steps may have up to 50 meV left. The size correction (after Kumagai and Oba) uses a static permittivity of 10.5 to 10.7 by axis.", "At a charge of −1 or above, the vacancy's holes can bond the anions around it in many ways. So further starting structures brought those anions together, or moved one towards the empty site. The most promising new structures, if any, were also relaxed in r²SCAN+rVV10, and count where it finds them clearly lower. A still lower one isn't ruled out.", "Only the nearest neighbours are listed, so longer bonds may be left out.", "The remaining notes are on the crystal's structure and ground state.", "r²SCAN+rVV10 puts Cu's and Ag's filled d levels too high, so such a compound's gap is typically 0.6 to 1.1 eV too narrow, and can close."], "caution": "Some of these results are doubtful; see the notes after them.", "structure": {"cell": {"a": 14.451, "b": 4.342, "c": 6.21, "beta": 115.33}, "sites": [["Cu", "2a", 0, 0, 0], ["Cd", "2a", 0.3326, 0, 0.3168], ["Al", "2a", 0.6598, 0, 0.6341], ["Te", "2a", 0.1513, 0, 0.8802], ["Te", "2a", 0.5046, 0, 0.2199], ["Te", "2a", 0.8347, 0, 0.606]], "relaxed_in": "r²SCAN+rVV10", "starting_structure": "a calculated one, made by putting other elements into a structure from the Materials Project or the Crystallography Open Database and relaxing it with the learned potential PET-OMat"}, "values": {"host_band_gap_eV": 1.51}, "ground_state": {"method": "r²SCAN+rVV10", "program": "our DFT code", "energy_above_hull_meV_per_atom": 16, "magnetic_order": "none"}, "repeats": [{"of": "the study of a defect in HSE06", "report": ["Where the record gives no value, any figure that this repeat has for it isn't a value either.", "Our DFT code repeated one HSE06 run for each charge that counts, on the structure that was picked from VASP's runs, with its own PAW files. Counting from the valence-band top, it has (0/−2) at 0.34 eV (0.34 eV); (−2/−3) at 0.94 eV (0.93 eV). VASP's values are in brackets. The gap, the step from the supercell's k-point to the true valence-band top and the permittivity weren't repeated. Our DFT code's orbitals weren't examined, so VASP's runs decide which states count.", "VASP finds no donor level, and the states that our DFT code repeated give none."], "run_times": {"this_calculation": ["Our DFT code, HSE06 single point, 5 runs (1 k-point): from 74 s (47 atoms, charged cell) to 3.6 min (47 atoms, spin-polarised) on 16 vCPUs (AMD EPYC), summing to 11 min.", "pydefect, finite-size charge corrections, 3 runs: 2 to 3 s each on 4 vCPUs (Intel Xeon), summing to 8 s.", "Our DFT code, r²SCAN+rVV10 single point with band energies (6 atoms, 135 k-points, bands at 26 k-points): 19 s on 4 vCPUs (AMD EPYC).", "Together these used 3.0 vCPU-hours."]}}], "notes_on_the_results": {"notes": ["VASP then ran HSE06 on five of the defect's structures and on the perfect cell, with the atoms held. Those are the states that were stable in r²SCAN or might become so, and the hybrid hasn't tested any other charge. The valence-band top is the perfect cell's highest level, moved by r²SCAN's step from its k-point to the true top, and the gap of 1.5 eV is HSE06's by our DFT code. These values leave out spin–orbit coupling, which narrows the ground state's gap by 0.10 eV.", "At a charge of −1 it was run only without spin, between two states that have spin. So a lower state there may have been missed, and the level that skips it isn't settled.", "As the Fermi level rises through the gap, the defect's charge seems to go from 0 to −2, then −3. (0/−2) isn't settled, and came out 0.34 eV above the valence-band top and 1.17 eV below the conduction-band bottom. It takes more than one electron at once (negative U), and there the charge −1 lies 0.15 eV higher. (−2/−3) lies 0.93 eV above the valence-band top and 0.58 eV below the conduction-band bottom. No positive state was found to be stable in the gap.", "Counting from the valence-band top, the study from r²SCAN+rVV10's energies, in the same gap, has (0/−1) at 0.13 eV; (−1/−2) at 0.43 eV; (−2/−3) at 1.02 eV.", "At a charge of −3, its 4 nearest Te (at first 2.59 to 2.69 Å away) move about 0.2 Å inwards. At a charge of −2, with one unpaired electron and 47% of the atoms' spin on one Te, its 4 nearest Te (at first 2.59 to 2.69 Å away) move about 0.15 Å inwards. At a charge of 0, with one unpaired electron and 63% of the atoms' spin on three Te and two Cu, one Te atom nearby moves 1.2 Å towards the site, and then has 2 Cd at 2.85 Å and 1 Te at 2.91 Å."]}, "run_times": {"this_property": ["Our DFT code, r²SCAN single point, 2 runs (6 atoms): 11 s (48 k-points) and 22 s (243 k-points) on 4 vCPUs (AMD EPYC).", "Our DFT code, r²SCAN single point with band energies, 3 runs (6 atoms): from 10 s (48 k-points, bands at 5 k-points) to 23 s (48 k-points, bands at 110 k-points) on 4 vCPUs (AMD EPYC), summing to 46 s.", "Our DFT code, HSE06 single point with band energies (6 atoms, 72 k-points, bands at 1 k-point): 59 s on 16 vCPUs (AMD EPYC).", "Our DFT code, r²SCAN DFPT Γ-point phonons, permittivity and Born charges with their ground state (6 atoms, 135 k-points, further k-points of its own for the field's response): 52 s on 16 vCPUs (AMD EPYC).", "pydefect, finite-size charge corrections, 40 runs: 1 to 5 s each on 4 vCPUs, summing to 1.9 min.", "Its runs, timed or not, include those on the perfect crystal, and the semilocal search for the defect's structures."]}}